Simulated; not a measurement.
{"property": "adsorption energy beyond DFT", "adsorbate": "AcOH", "adsorbate_name": "acetic acid", "adsorbate_formula": "C2H4O2", "surface": "TiN(111), with a full layer of O in the places of the next N", "series": ["Adsorption of the carboxylic acids, RCOOH, on TiN(111), with a full layer of O in the places of the next N, changing the group R", "Adsorption of AcOH on TiN(111), changing how the surface is ended"], "definition": "The energy of the slab with one adsorbate, less those of the relaxed clean slab and the free adsorbate, so that a negative one means binding. It has no zero-point, thermal or spin–orbit term.", "slab": "The slab was cut from the bulk crystal, with 7 atomic layers, of which 4 are Ti. The lowest 3 are held at the bulk's places. A held layer of O covers its back. Its cell has 48 Ti, 36 N and 24 O, and one adsorbate on one side, which is 1.08 per nm².", "structures": "A value beyond DFT is from single points on r²SCAN+rVV10's lattice and structures, and not at its own minimum. The structure with the adsorbate is the lowest found in which it stays whole, from poses that learned potentials proposed. 1 of its O is bonded to 1 Ti of the surface. It donates 1 hydrogen bond. Within the slab 3 Ti–N bonds opened.", "methods": {"RPA": "Exact exchange and the RPA's correlation on PBEsol's orbitals, with PAW, cutoffs of 570 eV for the orbitals and 200 eV for the response, and the DFT code's own corrections for that cutoff and for the mesh. It takes the whole slab, without spin, in a cell 28 Å high, with a shifted 2×2 mesh, and the free adsorbate in a box. The slab has Fermi–Dirac smearing of 0.1 eV.", "the functionals": "Plane-wave PAW DFT, with a dipole correction and Gaussian smearing of 0.2 eV, extrapolated to none. r²SCAN+rVV10 relaxed the slabs at a cutoff of 570 eV with a shifted 2×2 mesh, and their energies are single points with a shifted 3×3 mesh. rev-vdW-DF2 and vdW-DF2 each relaxed the lowest structure and its references again, with no search of its own (so a looser form may be lower in it) and with the slab scaled to its own lattice, at 510 eV (570 for vdW-DF2). The free adsorbate is in a box, at Γ with 0.01 eV of smearing. The DFT code's cutoffs are the middle of a smooth edge, and its single points have its search for lower electronic states. The slab's runs have no spin."}, "known_errors": {"beyond DFT": "This sort of face and adsorbate is unchecked against measurements. In tests of convergence alone, a finer mesh or a higher response cutoff moved the RPA by 0.01 eV (1%) on average.", "the functionals": "This sort of face wasn't checked against measurements. On others r²SCAN+rVV10 mostly bound small adsorbates too strongly, with mean errors of 23% for atoms, radicals and CO on bare metals, 31% for other molecules there and 41% on bare conducting compounds. Against the RPA on its own structures, on Cu, Ru, Mo and TiN, r²SCAN+rVV10 bound molecules more strongly by 0.42 eV on average (44%, in 38 cases), and atoms and radicals by 0.45 eV (12%, in 17). rev-vdW-DF2 did so by 21% and 13%. In 70 random cases, two searches that were at least as thorough as this one differed by over 0.05 eV in five (by up to 1.2 eV, or about 50%), and in a sixth only one of them found a minimum with the molecule whole. So a lower structure is missed in a few per cent or more. In 25 cases, 1.3 to 2 times the area moved the energy by 0.02 eV on average (1%), and 0.19 at most. On ten metallic faces two more held layers moved CO's and O's energies by 0.06 eV on average (2%), and by 0.13 at most."}, "notes": ["The full, ordered layer is an idealised ending.", "In r²SCAN+rVV10 the search also met a lower product of a reaction, so the whole adsorbate is at best metastable."], "adsorption_energy_eV": {"RPA": -0.57, "r²SCAN+rVV10": -0.83, "rev-vdW-DF2": -0.71, "vdW-DF2": -1.24}, "agreement": "All the methods agree on the sign.", "structure": {"about": "In Å, from the slab's nearest atom, with z along the outward normal.", "cell_ang": [[10.347, 0.0, 0.0], [-5.174, 8.961, 0.0], [0.0, 0.0, 30.0]], "adsorbate": ["C 0.30 -0.40 4.48", "C 0.26 -0.35 3.00", "O 0.77 -1.29 2.33", "O -0.32 0.66 2.46", "H -0.33 -1.22 4.81", "H -0.04 0.54 4.91", "H 1.32 -0.63 4.79", "H -0.30 0.57 1.44"], "nearest_atoms_of_the_slab": ["O 0.00 0.00 0.00", "Ti 0.90 -1.56 0.37", "O 0.03 2.91 -0.18", "O -2.54 1.43 -0.18", "O 2.66 -1.57 -0.03", "O 0.03 -3.09 -0.03", "Ti 0.94 1.42 -1.23", "Ti -1.69 -0.10 -1.22", "O 2.62 1.43 -0.16", "O -2.55 -1.56 -0.16", "Ti -1.68 2.94 -1.04", "N 1.78 -0.04 -2.38", "N -0.86 -1.56 -2.38", "N 1.79 -3.10 -2.38"]}, "run_times": ["the RPA on PBEsol's orbitals, in the DFT code, 2 runs (108 to 116 atoms): 216 to 222 s each on one H200.", "the RPA on PBEsol's orbitals, for the free adsorbate, in the DFT code (8 atoms): 24 s on one H100."]}